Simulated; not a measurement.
{"formula": "Mn3N2", "space_group": "I4/mmm", "property": "dilute substitutional solute", "of": {"solute": "Co"}, "method": {"name": "r²SCAN supercell, relaxed in a fixed cell and corrected for its strain", "program": "dft", "known_error": "In pure non-magnetic metals, plain r²SCAN missed 22 measured heats of solution by 0.13 eV on average and up to 0.5, 32 changes of volume by 0.6 Å³ and up to 3.8, with transition metals' the worst, and 18 bindings with a vacancy by 0.07 eV and up to 0.2, and all three heats at saturation were 0.3 to 0.7 eV too high; no compound was checked; no magnet was checked in this functional."}, "notes": ["One atom of Co took the place of one of Mn or N in an antiferromagnetic supercell of 100 atoms that repeats every 9.4 Å, and the atoms were relaxed in the fixed cell. Each of three unlike sites was calculated.", "An element's sites are numbered in the order in which the structure lists them.", "The remaining notes are on the crystal's structure and ground state.", "r²SCAN can give a metal moments that are too large, or that the real one lacks, and can choose the wrong order.", "r²SCAN's large moments on Mn made several metals' volumes over 5% too large in our tests."], "structure": {"cell": {"a": 2.962, "c": 12.055}, "sites": [["Mn", "2a", 0, 0, 0], ["Mn", "4e", 0, 0, 0.3335], ["N", "4e", 0, 0, 0.1603]], "relaxed_in": "r²SCAN", "starting_structure": "a calculated one from the Materials Project"}, "values": {"replaces": "Mn", "site": ["Mn", "2a", 0, 0, 0], "heat_of_solution_from_its_element_eV": 0.55, "chemical_potential_of_the_replaced_atom_for_that_heat_from_its_element_eV": -0.29, "heat_of_solution_at_saturation_eV": 0.66, "change_of_volume_Å3_per_solute_atom": -3.0, "solute_moment_μB": 1.5}, "ground_state": {"method": "r²SCAN", "program": "dft", "energy_above_hull_meV_per_atom": 0, "magnetic_order": "antiferromagnetic"}, "notes_on_the_results": {"notes": ["Its heat of solution on Mn1 is 0.55 eV, counted from ferromagnetic fcc Co (space group Fm-3m, lower in r²SCAN than its usual form). That is for the growth of the host that favours the solute most, with a chemical potential, counted from the element at 0 K, of −0.29 eV for Mn, in equilibrium with N₂ gas at 1000 K and 1 bar. The heat would be 1.12 eV on Mn2 and 3.49 eV on N, in the growth that favours each. So those differences needn't be site preferences. The Co prefers the site of Mn1 to that of N by 3.31 eV where the host is grown poorest in Mn, and the site of Mn1 to that of N by 2.68 eV where it is poorest in N. At saturation the heat on Mn1 is 0.66 eV, with chemical potentials, counted from the elements at 0 K, of −0.10 eV for Co and −0.29 eV for Mn, in equilibrium with N₂ gas at 1000 K and 1 bar and solid Mn₂Co from our own calculations. That heat depends on how stable solid Mn₂Co really is, for which only a predicted structure was used. The higher the heat at saturation, the less dissolves. r²SCAN puts the magnetic metal Co too low in energy beside many of its compounds, so a heat that is counted from it may be some tenths of an eV too high, above all where the solute loses its moment.", "With the Co on Mn1, relaxing moves the nearest atoms: 2 N by 0.06 Å inwards. The Co stays on the site, and as nearest neighbours has 2 N at 1.87 Å. By the cell's stress and the host's bulk modulus, each atom of Co would shrink the crystal by 3.0 Å³, or 28% of a mean atom's volume. The Co has a moment of 1.54 μB. A real solute's may fluctuate or be screened, which this calculation can't show, and its size and heat depend on it. The cell has a net moment of 1.90 μB, against the solute's.", "On Mn2 the Co would change the volume by −3.7 Å³, has a moment of 1.47 μB, and has 5 N at 2.12 Å. On N it would change the volume by +4.1 Å³, ends 0.70 Å off the site, has a moment of 0.57 μB, and has 5 Mn at 2.15 to 2.26 Å and 4 N at 2.56 Å.", "No site between the atoms was calculated. Each cell was relaxed again after the Co had been pushed 0.3 Å off its place, so that no symmetry could hold it. That gained no more than 0.02 eV. A lower form may still have been missed. Zero-point motion and the entropy of vibrations are left out."]}, "run_times": {"this_property": ["Choice of a supercell: 2 s on 16 vCPUs (AMD EPYC).", "r²SCAN single point (10 atoms, 1,440 k-points, spin-polarised): 95 s on 16 vCPUs (AMD EPYC).", "r²SCAN single point, 2 runs (10 atoms, 1,440 k-points, spin-polarised): 5 s each on one H100 GPU.", "r²SCAN single point, 7 runs (100 atoms, spin-polarised): from 1.8 min (18 k-points) to 15 min (144 k-points) on 16 vCPUs (AMD EPYC), summing to 30 min.", "r²SCAN single point, 2 runs (100 atoms, 144 k-points, spin-polarised): 6.8 to 13 min each on 32 vCPUs.", "r²SCAN relaxation in a fixed cell, 9 runs (100 atoms, 18 k-points, spin-polarised): from 94 s (4 steps) to 8.5 min (11 steps) on 16 vCPUs (AMD EPYC), summing to 45 min.", "Together these used 31 vCPU-hours and 10 s of an H100.", "Its runs, timed or not, include those on the perfect crystal, but not any shared ones behind its elements' energies and its competing phases."]}}